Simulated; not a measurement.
{"formula": "Ba4AlSbO8", "space_group": "Cmmm", "property": "dielectric response", "method": {"name": "r²SCAN perturbation theory, at 0 K", "program": "dft", "known_error": "In our tests against measurements, in r²SCAN, electronic permittivities of main-group and closed-shell compounds were typically 4% too high (65 crystals), and static ones under 20 were 4% off (85, mostly measured at room temperature)."}, "notes": ["The indices and the reflectance, at normal incidence, hold well below the gap and above the vibrations, and the polarisability is by Clausius and Mossotti's relation. A single permittivity is a mean over directions, and the single index and the reflectance follow from the mean electronic permittivity. The principal indices are listed lowest first, and the birefringence is their spread.", "Tensors have x along a and y in the plane of a and b, and a Born tensor is that of the atom at its site's listed position, with a row for each direction of the field. An element's sites are numbered in the structure's order.", "The listed frequencies are harmonic, at Γ and transverse, with each degenerate set given once. Stability away from Γ wasn't calculated.", "The values leave out spin–orbit coupling.", "The remaining notes are on the crystal's structure and ground state.", "The gap in r²SCAN is typically 20 to 30% too narrow, by our tests."], "values": {"static_permittivity": 18.0, "electronic_permittivity": 3.91, "ionic_permittivity": 14.1, "refractive_index": 1.98, "principal_refractive_indices": [1.975, 1.978, 1.98], "birefringence": 0.006, "reflectance_below_the_gap": 0.108, "electronic_polarisability_Å3_per_formula_unit": 25.3, "static_permittivity_tensor": [[21.5, 0, 0], [0, 11.9, 0], [0, 0, 20.6]], "electronic_permittivity_tensor": [[3.92, 0, 0], [0, 3.9, 0], [0, 0, 3.91]], "born_charges_e": [{"site": "Ba1", "mean": 2.7, "tensor": [[2.66, 0, 0], [0, 2.77, 0], [0, 0, 2.68]]}, {"site": "Ba2", "mean": 2.73, "tensor": [[2.71, 0, 0], [0, 2.8, 0], [0, 0, 2.68]]}, {"site": "Al", "mean": 3.41, "tensor": [[3.66, 0, 0], [0, 2.83, 0], [0, 0, 3.72]]}, {"site": "Sb", "mean": 4.4, "tensor": [[4.65, 0, 0], [0, 4.02, 0], [0, 0, 4.52]]}, {"site": "O1", "mean": -2.44, "tensor": [[-2.37, 0, 0], [0, -2.56, 0], [0, 0, -2.38]]}, {"site": "O2", "mean": -2.29, "tensor": [[-2.05, 0, 0], [0, -2.79, 0], [0, 0, -2.05]]}, {"site": "O3", "mean": -2.3, "tensor": [[-2.55, 0, -0.46], [0, -1.83, 0], [-0.46, 0, -2.53]]}], "infrared_active_frequencies_cm-1": [87, 109, 109, 159, 160, 174, 226, 236, 268, 268, 292, 306, 307, 379, 385, 444, 497, 538, 590, 591], "permittivity_that_each_adds": [1.49, 0.07, 1.5, 1.69, 1.48, 1.46, 0.18, 0.09, 1.1, 1.11, 0.42, 1.33, 1.33, 0.0, 0.0, 0.25, 0.3, 0.16, 0.06, 0.06], "other_optical_frequencies_cm-1": [92, 95, 117, 128, 129, 158, 171, 195, 197, 286, 286, 320, 384, 389, 390, 441, 453, 539, 687], "highest_polar_longitudinal_frequency_cm-1": 640}, "structure": {"cell": {"a": 5.702, "b": 13.236, "c": 5.696}, "sites": [["Ba", "4i", 0, 0.3521, 0], ["Ba", "4j", 0, 0.1441, 0.5], ["Al", "2a", 0, 0, 0], ["Sb", "2c", 0.5, 0, 0.5], ["O", "4i", 0, 0.1434, 0], ["O", "4j", 0, 0.3487, 0.5], ["O", "8o", 0.2512, 0, 0.2513]], "relaxed_in": "r²SCAN", "starting_structure": "a calculated one, made by putting other elements into a structure from the Materials Project or the Crystallography Open Database and relaxing it with the learned potential PET-OMat"}, "ground_state": {"method": "r²SCAN", "program": "dft", "energy_above_hull_meV_per_atom": 0, "magnetic_order": "none"}, "notes_on_the_results": {"notes": ["Of the 14.1 that the ions add to the mean permittivity, 1.69 comes from the vibration at 159 cm⁻¹ (kinetic energy 40% Ba, 30% O and 22% Sb), 1.50 from that at 109 cm⁻¹ (81% Ba and 11% Sb) and 1.49 from that at 87 cm⁻¹ (85% Ba). The polar vibrations' mean frequency, weighted by what each adds and taken over inverse squares, is 157 cm⁻¹.", "The lowest optical vibration's kinetic energy is 85% Ba, and the highest one's 100% O.", "The structure's symmetry forbids piezoelectricity."]}, "run_times": {"this_property": ["r²SCAN DFPT Γ-point phonons, permittivity and Born charges with their ground state (14 atoms, 48 k-points, further k-points of its own for the field's response): 23 s on 16 vCPUs (AMD EPYC)."]}}